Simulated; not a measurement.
{"formula": "Cu2ScGaO4", "space_group": "P-3m1", "property": "doping limits", "method": {"name": "r²SCAN supercells of the charged native defects, at one k-point, corrected for their size, and set against HSE06's band edges", "program": "VASP 6.6.1, with our DFT code for the band edges and the permittivity, and pydefect 0.10.1 for the correction", "known_error": "Where two crystals' limits differed by 0.75 eV or more, the one with the lower value had reached the higher measured carrier density in 26 of 26 p-type pairs, mostly against three oxides, and 36 of 47 n-type ones, and in wide gaps the limits can be too hopeful by 0.7 eV or more."}, "notes": ["The limits are from vacancies of Cu, Sc, Ga and O; interstitial Cu, Sc, Ga and O; the antisites O on Cu, O on Sc, O on Ga, Cu on O, Sc on O, Sc on Cu, Ga on O, Ga on Cu, Cu on Sc, Cu on Ga and Ga on Sc. Net charges are in brackets, with any spin. With its electrons paired, each is taken at its usual charges, or, if it has none, at growing charges of both signs, up to one that is too great for it, and beyond 4 only as far as its ions' full charges lead. Unpaired electrons are tried where one of those states has a level for them. A listed state needn't be the defect's stable one anywhere in the gap, and at a high charge may include carriers that the host traps beside it. The supercell has 96 atoms, and its images lie 10.7 Å apart. There, at one mean-value k-point, away from Γ, VASP relaxed 137 defect structures with PBEsol, and then, with r²SCAN, each defect's best at each charge that it held. A relaxation stops, often at its first step in the second functional, once it is predicted to gain under 4 meV more in the first or 8 meV in the second, and that gain is counted. One that runs out of steps may have up to 50 meV left. The size correction (after Kumagai and Oba) uses a static permittivity of 7.4 to 13.1 by axis.", "A limit is the Fermi level at which the first of these native defects costs nothing, and says nothing of whether a dopant dissolves or is shallow.", "The remaining notes are on the crystal's structure and ground state.", "r²SCAN binds monovalent Cu in oxides too weakly against divalent Cu and the metal, by about 0.1 eV for each Cu atom in our test against measurement. So it makes Cu₂O unstable against CuO and Cu, though the real one is stable.", "r²SCAN puts Cu's and Ag's filled d levels too high, so such a compound's gap is typically 0.8 to 1.5 eV too narrow, and can close."], "values": {"host_band_gap_eV": 2.52, "p_type_limit_above_valence_band_eV": -0.53, "n_type_limit_below_conduction_band_eV": 1.13, "growth_for_these_limits": "the only one that competing phases leave"}, "structure": {"cell": {"a": 3.092, "c": 11.411}, "sites": [["Cu", "2d", "1/3", "2/3", 0.2538], ["Sc", "1a", 0, 0, 0], ["Ga", "1b", 0, 0, 0.5], ["O", "2d", "1/3", "2/3", 0.0937], ["O", "2d", "1/3", "2/3", 0.4154]], "relaxed_in": "r²SCAN", "starting_structure": "a calculated one from the Open Quantum Materials Database"}, "ground_state": {"method": "r²SCAN", "program": "our DFT code", "energy_above_hull_meV_per_atom": 38, "magnetic_order": "none"}, "notes_on_the_results": {"notes": ["Aligned by the mean electrostatic potential, HSE06's valence-band top lies 0.76 eV below r²SCAN's, and its conduction-band bottom 0.35 eV above r²SCAN's, whose gap is 1.41 eV with the supercell's settings. HSE06 can make a gap this wide too narrow, and both limits too hopeful. In our tests the limits were up to 0.7 eV too hopeful in main-group oxides and nitrides, and the gaps fell shortest in salts, while those of titanates and a tantalate were about right. The chemical potentials are bounded by the crystal's competing phases, calculated in our DFT code with r²SCAN at 0 K, and by O₂ at 1000 K and 1 bar, with free energies from CODATA and the NIST-JANAF tables. Any lower form of its own formula is ignored. These energies put the crystal 38 meV per atom above its competing phases of other formulas, so it is taken as level with them, which narrows the chemical potentials' range or fixes them.", "p-type limit: −0.53 eV, counted from the valence-band top into the gap, and so inside the band. Only with the Fermi level there would Ga on Cu (2+) cost nothing. In a gap this wide, the error in that edge leaves it open whether p-type doping is hindered. This is with chemical potentials, counted from the elements at 0 K, of 0.00 eV for Cu, −7.33 eV for Sc, −2.95 eV for Ga and −1.54 eV for O, in equilibrium with elemental Cu, solid CuO from the Materials Project, solid Sc₂O₃ from the Materials Project and solid CuGaO₂ from the Materials Project.", "In that growth, with the Fermi level at the valence-band top, the formation energies, in the order in which the donors would pin it, are 1.05 eV for Ga on Cu (2+), 2.47 eV for interstitial Ga (3+), 2.49 eV for interstitial Sc (3+), 4.48 eV for Sc on O (5+), 1.88 eV for Sc on Cu (2+), 0.96 eV for interstitial Cu (+), 2.04 eV for the O vacancy (2+), 4.64 eV for Sc on O (4+, spin 1/2), 3.53 eV for Cu on O (3+), 3.71 eV for Ga on O (3+), 2.70 eV for interstitial Ga (2+, spin 1/2), 4.73 eV for Sc on O (3+), 3.54 eV for Cu on O (2+, spin 1/2), 1.86 eV for Ga on Cu (+, spin 1/2), 4.72 eV for Ga on O (2+, spin 1/2), 2.52 eV for the O vacancy (+, spin 1/2), 3.07 eV for Cu on O (+), 3.65 eV for interstitial Ga (+), 3.82 eV for Sc on Cu (+, spin 1/2), 5.71 eV for Ga on O (+) and 6.49 eV for Sc on O (+). Where a defect costs more at a greater charge, by these energies it never takes that charge with the Fermi level in the gap. Ga on Cu (2+) has 2 O at 1.82 to 1.85 Å, where Cu had 2 O at 1.84 Å, and lies 0.7 Å off the site.", "n-type limit: 1.13 eV, counted from the conduction-band bottom into the gap. With the Fermi level there, Cu on Ga (−, spin 1/2) costs nothing. This is in the same growth.", "In that growth, with the Fermi level at the conduction-band bottom, the formation energies, in the order in which the acceptors would pin it, are −1.13 eV for Cu on Ga (−, spin 1/2), −1.02 eV for Cu on Sc (−, spin 1/2), −0.54 eV for the Cu vacancy (−), −1.04 eV for Cu on Ga (2−), −0.95 eV for Cu on Sc (2−), −1.06 eV for the Sc vacancy (3−), −0.98 eV for the Ga vacancy (3−), 0.37 eV for interstitial O (−, spin 1/2), 0.76 eV for the Sc vacancy (2−, spin 1/2), 0.84 eV for interstitial O (2−), 0.86 eV for the Ga vacancy (2−, spin 1/2), 2.03 eV for O on Sc (3−), 2.13 eV for O on Ga (3−), 3.65 eV for O on Ga (2−, spin 1/2), 3.83 eV for O on Sc (2−, spin 1/2), 5.84 eV for Cu on O (3−), 8.18 eV for Ga on O (3−), 5.55 eV for Cu on O (2−, spin 1/2), 2.85 eV for O on Cu (−), 7.89 eV for Ga on O (2−, spin 1/2), 4.99 eV for O on Ga (−, spin 1), 5.08 eV for Cu on O (−), 6.02 eV for O on Sc (−), 8.02 eV for Ga on O (−) and 11.27 eV for Sc on O (−). Where a defect costs more at a greater charge, by these energies it never takes that charge with the Fermi level in the gap. Cu on Ga (−, spin 1/2) has 6 O at 2.01 to 2.20 Å, where Ga had 6 O at 2.03 Å.", "O on Cu (+), O on Sc (+), O on Ga (+), O on Ga (3+), O on Ga (2+), Sc on O (2+), Ga on O (5+) and Ga on O (4+) are left out, since each doesn't hold that charge here, and takes electrons from the valence band or from distant atoms. O on Cu (3−), O on Cu (2−), O on Sc (5−), O on Sc (4−), O on Ga (5−), O on Ga (4−), Sc on O (3−), Sc on O (2−), Ga on Sc (2−) and Ga on Sc (−) are left out, since each doesn't hold that charge here, and gives electrons to the conduction band or to distant atoms. Whether a defect holds a charge was tested only in PBEsol or r²SCAN, so a state that is left out might be held with the Fermi level between r²SCAN's band edge and HSE06's. The p-type limit lies beyond r²SCAN's own band edge, so such a state could pin the Fermi level sooner. A hole or an electron in a wide orbital that is made of a band's own states is taken to move with that band's edge from r²SCAN to HSE06. The formation energies above include that change, which is 0.76 eV for the Sc vacancy (2−, spin 1/2), 0.76 eV for the Ga vacancy (2−, spin 1/2), 1.53 eV for O on Sc (−), 0.76 eV for O on Sc (2−, spin 1/2), 0.76 eV for O on Ga (−, spin 1) and 0.76 eV for O on Ga (2−, spin 1/2)."]}, "run_times": {"this_property": ["Our DFT code, r²SCAN single point (8 atoms, 144 k-points): 5 s on 4 vCPUs (AMD EPYC).", "Our DFT code, HSE06 single point with band energies (8 atoms, 225 k-points, bands at 3 k-points): 69 s on 16 vCPUs (AMD EPYC).", "Our DFT code, r²SCAN single point with band energies (8 atoms, 225 k-points, bands at 4 k-points): 9 s on 4 vCPUs (AMD EPYC).", "Our DFT code, r²SCAN DFPT Γ-point phonons, permittivity and Born charges with their ground state (8 atoms, 225 k-points, further k-points of its own for the field's response): 17 s on 16 vCPUs (AMD EPYC).", "pydefect, finite-size charge corrections, 189 runs: 2 to 4 s each on 4 vCPUs, summing to 7.2 min.", "Its runs, timed or not, include those on the perfect crystal, and any on an element, but not those behind its hull of competing phases."]}}